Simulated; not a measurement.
{"formula": "Mg3ZnPo4", "space_group": "P-43m", "property": "refractive index and optical absorption", "method": {"name": "r²SCAN with spin–orbit coupling, by independent particles, with the shift that would give HSE06's gap without the coupling, and without excitons, local fields or phonons", "program": "dft", "known_error": "In our tests it missed 15 measured gaps of compounds of Tl, Pb or Bi by 0.4 eV on average, mostly too low, and eight refractive indices were 4% too high."}, "notes": ["Each transition is smeared by 0.1 eV, which limits how well an onset is placed.", "The remaining notes are on the crystal's structure and ground state.", "Nearly all the compounds of Po from which the hull is built are copies of like elements' compounds, so a missing competing phase is likelier than usual.", "The ground state's two gaps alone don't show whether spin–orbit coupling has inverted the bands.", "Without spin–orbit coupling, the gap in r²SCAN+rVV10 of a compound of Pb, Bi or Po can be far wider than the real one, as it is in PbTe and Bi₂Te₃.", "With spin–orbit coupling a gap in r²SCAN+rVV10 is usually too narrow, unless the bands are inverted, so it needn't be nearer the real one than the gap without."], "caution": "Some of these results are doubtful; see the notes after them.", "structure": {"cell": {"a": 6.544}, "sites": [["Mg", "3c", 0, 0.5, 0.5], ["Zn", "1a", 0, 0, 0], ["Po", "4e", 0.2424, 0.2424, 0.2424]], "relaxed_in": "r²SCAN+rVV10", "starting_structure": "a guess, made by putting other elements into another crystal's structure, with its cell estimated from like compounds, by learned potentials and a fit to DFT's volumes"}, "values": {"refractive_index_at_long_wavelengths": 2.81, "electronic_permittivity": 7.87, "refractive_index_at_589_nm": 3.08, "abbe_number": null, "onset_of_direct_absorption_at_1_per_μm_eV": 0.82, "onset_above_band_gap_eV": 0.09, "onset_of_direct_absorption_at_10_per_μm_eV": 2.18, "direct_absorption_at_589_nm_per_μm": 8.4, "efficiency_of_an_ideal_solar_cell_0.5_μm_thick_by_direct_absorption_percent": 22.4}, "ground_state": {"method": "r²SCAN+rVV10", "program": "dft", "energy_above_hull_meV_per_atom": 14, "magnetic_order": "none"}, "notes_on_the_results": {"notes": ["Every transition is moved up by 0.18 eV, which without the coupling would make the least direct gap 1.46 eV, as in HSE06. The coupling narrows r²SCAN's least direct gap by 0.72 eV, to 0.56 eV, which the shift makes 0.74 eV. It narrows r²SCAN's band gap by 0.72 eV, and the same change turns the 1.46 eV in HSE06 into 0.74 eV.", "Up to 8 eV, the mean ε₂, smoothed by 0.1 eV, has a peak of 13 at 4.7 eV.", "Light of 589 nm lies above the direct gap, so the index there is the real part of a complex one, which we haven't tested and which can change fast with the wavelength. The index doesn't rise from 656 nm to 486, where it is 3.06 and 2.95, so it has no Abbe number.", "Sunlight (AM1.5G) offers 58.5 mA/cm² above the band gap of 0.74 eV, of which a film 500 nm thick on a mirror, with no reflection at its front, absorbs 53.3. With only the radiative loss of a perfect absorber with that gap, a film's efficiency would be 22.4%.", "Without the coupling, by the same functional and shift, absorption would reach 1 per μm at 1.50 eV, which is 0.04 eV above its band gap of 1.46 eV; at 589 nm the absorption would be 4.7 per μm and the index 2.94; a film's efficiency would be 30.2%.", "HSE06's own gap with the coupling is 0.63 eV, where this spectrum takes 0.74."]}, "run_times": {"this_property": ["r²SCAN single point, 2 runs (8 atoms): 7 s (32 k-points) and 14 s (128 k-points) on 4 vCPUs (Intel Xeon).", "r²SCAN single point with band energies, 2 runs (8 atoms, 32 k-points): 9 s (bands at 2 k-points) and 24 s (bands at 19 k-points) on 4 vCPUs (Intel Xeon).", "HSE06 single point with band energies (8 atoms, 54 k-points, bands at 1 k-point): 34 s on 16 vCPUs (Intel Xeon).", "r²SCAN+SOC single point with band energies (8 atoms, 32 k-points, with a search for the band edges over many further k-points): 88 s on 16 vCPUs (Intel Xeon).", "r²SCAN+SOC single point with independent-particle optics (8 atoms, 5×5×5 k-mesh, 25×25×25 k-mesh for the optics, 98 empty bands): 33 min on 32 vCPUs (Intel Xeon).", "r²SCAN single point with independent-particle optics (8 atoms, 5×5×5 k-mesh, 25×25×25 k-mesh for the optics, 49 empty bands): 8.3 min on 16 vCPUs (Intel Xeon).", "r²SCAN single point with independent-particle optics (8 atoms, 54 k-points, 49 empty bands, k·p interpolation between the k-points): 2.2 min on 4 vCPUs (Intel Xeon).", "Together these used 20 vCPU-hours."]}}